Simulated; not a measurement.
{"material": "amorphous Mg₂Nd₂O₅ on GaAs", "family": "amorphous insulators on silicon, germanium and other cubic channels", "design": {"channel": "GaAs", "host": "Mg", "guest": "Nd", "share": 0.5, "nitrogen": 0}, "what": "one cell of amorphous Mg₂Nd₂O₅", "formula": "Mg24Nd24O60", "method": "Quenched from the melt with the learned potential PET-MAD, which also gave the vibrations, and relaxed with its cell in r²SCAN (our DFT code). The gap with vibrations is from one snapshot, so its difference from the gap at rest is noisy. A gap is at Γ. It passes over one filled level for every 20 anions, and up to as many empty ones that are spread over fewer than ten atoms. The optical permittivity is from r²SCAN in VASP.", "check_against_measurements": {"summary": "This method failed its check, against internal photoemission from one group on 12 channels and photoemission from seven groups on silicon. Between channels, a change in the insulator's conduction edge over the channel's valence edge was 0.68 eV off (root mean square), where 0.5 was allowed and predicting no change gives 0.70. A change of insulator was 0.69 eV off for electrons, against 0.64, and 0.87 for holes, against 0.92. Without silica, both were about twice as far off as predicting no change. Against internal photoemission, the conduction edges of insulators other than silica lay 0.5 eV too low on silicon, on average, and 0.5 eV too high on germanium. Barriers for holes were 0.7 eV too high on average, and Al₂O₃'s and HfO₂'s on silicon 0.9 to 2.3 eV too high. Nine of the alloy channels weren't compared, SiGe among them. The channel's gap, which the barrier for electrons subtracts, is unchecked, as are the density, the permittivity and the bonds.", "properties": {}}, "known_limit": "Where our DFT code holds a lanthanide's 4f shell in the core, it uses pslibrary's PAW files with an added f projector. That projector was set by agreement with VASP, so a repeat in VASP isn't wholly independent.", "caveats": ["The learned potential treated Nd as La. DFT has Nd with its 4f shell in the core, so the edges leave out any 4f levels.", "By our own rule, a cell is partly crystallised if its cations' strongest Bragg peak is over half a perfect crystal's. Glassy ones have 0.15 to 0.4 of it, and some lie between.", "The hybrid's gaps of these glasses can miss those of real films by about 2 eV either way. Silica's is 9.9 eV against a measured 8.9 (Afanas'ev and Stesmans, 2000)."], "quench_ps": 13.8, "partly_crystallised": false, "density_g_cm3": 5.41, "optical_permittivity_zz": 3.739, "gap_ev": {"r2scan": 3.609, "hse06": 4.543, "dielectric_dependent_pbe0": 5.423, "dielectric_dependent_pbe0_with_vibrations": 5.18}, "cations": {"Mg": {"anions_around": 4.542, "median_bond_angstrom": 2.004}, "Nd": {"anions_around": 6.875, "median_bond_angstrom": 2.433}}, "largest_force_left_ev_angstrom": 0.041, "structure_from_learned_potential": {"lattice_angstrom": [[11.704, 0.0, 0.0], [0.0, 11.704, 0.0], [0.0, 0.0, 11.704]], "sites_fractional": [["Mg", 0.4396, 0.6679, 0.7121], ["O", 0.7967, 0.1816, 0.6917], ["O", 0.3473, 0.3029, 0.816], ["Mg", 0.0204, 0.2385, 0.0092], ["Nd", 0.4917, 0.0664, 0.1161], ["O", 0.9189, 0.6223, 0.2749], ["O", 0.895, 0.143, 0.0845], ["Nd", 0.5289, 0.3766, 0.1244], ["O", 0.3339, 0.7574, 0.1093], ["O", 0.3407, 0.5434, 0.7677], ["O", 0.5706, 0.5222, 0.2839], ["O", 0.7566, 0.7734, 0.704], ["O", 0.8703, 0.5447, 0.0573], ["O", 0.5857, 0.5872, 0.7448], ["Nd", 0.5227, 0.911, 0.4566], ["Mg", 0.8548, 0.3812, 0.0928], ["Nd", 0.7176, 0.6028, 0.1996], ["O", 0.1123, 0.149, 0.5758], ["Mg", 0.8446, 0.838, 0.8352], ["Mg", 0.4402, 0.213, 0.9154], ["O", 0.4306, 0.7883, 0.5958], ["Mg", 0.4474, 0.7934, 0.229], ["Mg", 0.0223, 0.5366, 0.1705], ["Nd", 0.0524, 0.1567, 0.2975], ["Nd", 0.8752, 0.822, 0.3445], ["Nd", 0.0239, 0.0356, 0.7244], ["O", 0.9306, 0.6912, 0.5398], ["Nd", 0.7574, 0.1408, 0.2308], ["O", 0.6913, 0.0309, 0.4774], ["O", 0.4513, 0.7922, 0.8267], ["O", 0.0915, 0.6366, 0.0423], ["O", 0.181, 0.5463, 0.2491], ["Mg", 0.6998, 0.8611, 0.0682], ["Mg", 0.2444, 0.6159, 0.111], ["O", 0.5959, 0.2483, 0.9624], ["Nd", 0.3765, 0.956, 0.7246], ["O", 0.0914, 0.1617, 0.8724], ["O", 0.4526, 0.9541, 0.2683], ["O", 0.0696, 0.7941, 0.3849], ["Nd", 0.7126, 0.6195, 0.5666], ["Mg", 0.9397, 0.6743, 0.7057], ["O", 0.5576, 0.2511, 0.5559], ["Mg", 0.0321, 0.8318, 0.5592], ["Mg", 0.2841, 0.7676, 0.516], ["Nd", 0.6374, 0.3632, 0.4013], ["Nd", 0.0071, 0.4911, 0.8838], ["O", 0.186, 0.0183, 0.338], ["Mg", 0.3079, 0.4463, 0.9029], ["O", 0.6843, 0.783, 0.9229], ["O", 0.0955, 0.9127, 0.064], ["Nd", 0.1912, 0.8545, 0.2476], ["Mg", 0.9337, 0.7038, 0.0527], ["Mg", 0.7518, 0.8972, 0.5853], ["O", 0.855, 0.5182, 0.7195], ["Mg", 0.2038, 0.5251, 0.6701], ["O", 0.889, 0.3268, 0.9378], ["O", 0.096, 0.6186, 0.7562], ["O", 0.5894, 0.7621, 0.1497], ["O", 0.9967, 0.8369, 0.7353], ["O", 0.3989, 0.374, 0.2858], ["O", 0.8543, 0.8306, 0.1259], ["O", 0.2087, 0.2575, 0.3595], ["O", 0.7489, 0.3677, 0.2184], ["O", 0.361, 0.5114, 0.0459], ["O", 0.9941, 0.371, 0.1919], ["O", 0.1896, 0.8866, 0.5852], ["O", 0.3568, 0.7516, 0.3616], ["O", 0.5631, 0.2005, 0.2572], ["O", 0.4095, 0.0501, 0.9132], ["Nd", 0.1275, 0.7756, 0.8715], ["Nd", 0.3822, 0.5396, 0.3952], ["O", 0.6772, 0.025, 0.0797], ["Nd", 0.4826, 0.6835, 0.9898], ["Nd", 0.7345, 0.5844, 0.8733], ["Nd", 0.2184, 0.0592, 0.9889], ["O", 0.6032, 0.9704, 0.6838], ["O", 0.699, 0.7864, 0.4547], ["Nd", 0.4708, 0.393, 0.6724], ["Nd", 0.9019, 0.3464, 0.6111], ["O", 0.3761, 0.2349, 0.0721], ["O", 0.1565, 0.3827, 0.9489], ["O", 0.3256, 0.3674, 0.5403], ["O", 0.1338, 0.1813, 0.1203], ["O", 0.1973, 0.9519, 0.8223], ["O", 0.7949, 0.4587, 0.4663], ["O", 0.9169, 0.6962, 0.887], ["Mg", 0.612, 0.8319, 0.7796], ["Mg", 0.9341, 0.974, 0.0574], ["O", 0.2326, 0.6085, 0.5273], ["O", 0.5406, 0.5038, 0.5189], ["Nd", 0.3928, 0.21, 0.4096], ["O", 0.6204, 0.538, 0.0318], ["Mg", 0.8508, 0.0761, 0.4653], ["O", 0.1045, 0.3818, 0.6883], ["Mg", 0.1787, 0.2837, 0.8015], ["Mg", 0.2091, 0.0282, 0.5032], ["Nd", 0.232, 0.3493, 0.1707], ["Mg", 0.6522, 0.1223, 0.6144], ["O", 0.0237, 0.3894, 0.4574], ["O", 0.8495, 0.2302, 0.404], ["O", 0.8973, 0.0153, 0.3085], ["O", 0.3787, 0.0431, 0.5293], ["Mg", 0.1605, 0.3085, 0.5247], ["Nd", 0.7683, 0.1581, 0.905], ["O", 0.8811, 0.9875, 0.8936], ["Nd", 0.0574, 0.5868, 0.4269], ["Mg", 0.8953, 0.3807, 0.3393], ["O", 0.9109, 0.9502, 0.5498]]}, "structure_after_r2scan": {"lattice_angstrom": [[11.485, 0.072, -0.057], [0.072, 11.852, -0.014], [-0.057, -0.014, 11.286]], "sites_fractional": [["Mg", 0.4291, 0.6638, 0.695], ["O", 0.8066, 0.1704, 0.6723], ["O", 0.3429, 0.2967, 0.8085], ["Mg", 0.0318, 0.2528, 0.9967], ["Nd", 0.4936, 0.0714, 0.1183], ["O", 0.9255, 0.6301, 0.2636], ["O", 0.874, 0.1885, 0.0863], ["Nd", 0.5288, 0.3768, 0.1198], ["O", 0.3268, 0.7474, 0.0896], ["O", 0.3467, 0.5374, 0.7777], ["O", 0.5662, 0.5309, 0.2883], ["O", 0.7654, 0.7727, 0.6977], ["O", 0.8719, 0.5313, 0.0528], ["O", 0.589, 0.6162, 0.744], ["Nd", 0.5205, 0.9092, 0.4478], ["Mg", 0.8526, 0.364, 0.092], ["Nd", 0.7155, 0.6003, 0.1937], ["O", 0.1413, 0.1623, 0.6079], ["Mg", 0.8392, 0.844, 0.8424], ["Mg", 0.4396, 0.2081, 0.9108], ["O", 0.4333, 0.7908, 0.5822], ["Mg", 0.4429, 0.7848, 0.2131], ["Mg", 0.0263, 0.5217, 0.1679], ["Nd", 0.0452, 0.1512, 0.2894], ["Nd", 0.8834, 0.8265, 0.3421], ["Nd", 0.0269, 0.0291, 0.7347], ["O", 0.9315, 0.699, 0.5327], ["Nd", 0.7539, 0.139, 0.2455], ["O", 0.6923, 0.0379, 0.4624], ["O", 0.4335, 0.7856, 0.8189], ["O", 0.0939, 0.6311, 0.0453], ["O", 0.188, 0.533, 0.2571], ["Mg", 0.6889, 0.8576, 0.0692], ["Mg", 0.2477, 0.6055, 0.1143], ["O", 0.5976, 0.2473, 0.9578], ["Nd", 0.3717, 0.946, 0.724], ["O", 0.1004, 0.1616, 0.8689], ["O", 0.4321, 0.945, 0.2522], ["O", 0.0869, 0.792, 0.3875], ["Nd", 0.7139, 0.6242, 0.5635], ["Mg", 0.9396, 0.6842, 0.7066], ["O", 0.5543, 0.2566, 0.5592], ["Mg", 0.039, 0.8368, 0.5603], ["Mg", 0.2774, 0.7725, 0.5047], ["Nd", 0.6272, 0.3763, 0.4015], ["Nd", 0.0133, 0.4981, 0.8862], ["O", 0.1819, 0.0202, 0.3425], ["Mg", 0.2974, 0.4296, 0.9081], ["O", 0.6797, 0.7864, 0.9163], ["O", 0.0949, 0.9083, 0.0672], ["Nd", 0.2001, 0.8622, 0.2446], ["Mg", 0.9352, 0.6936, 0.0721], ["Mg", 0.7555, 0.8964, 0.5784], ["O", 0.8538, 0.5301, 0.7192], ["Mg", 0.2045, 0.5255, 0.6746], ["O", 0.8936, 0.3307, 0.9069], ["O", 0.1003, 0.6259, 0.7604], ["O", 0.5848, 0.7473, 0.1392], ["O", 0.9966, 0.8407, 0.739], ["O", 0.4072, 0.3732, 0.293], ["O", 0.841, 0.8152, 0.1318], ["O", 0.2063, 0.2509, 0.3649], ["O", 0.7401, 0.3694, 0.2243], ["O", 0.3679, 0.5001, 0.0489], ["O", 0.9954, 0.3662, 0.2051], ["O", 0.1975, 0.8971, 0.5898], ["O", 0.3526, 0.7438, 0.3488], ["O", 0.5583, 0.1961, 0.2685], ["O", 0.4101, 0.0478, 0.9165], ["Nd", 0.1249, 0.7767, 0.8884], ["Nd", 0.3778, 0.5421, 0.3929], ["O", 0.6799, 0.0214, 0.0914], ["Nd", 0.4755, 0.6666, 0.9743], ["Nd", 0.742, 0.5978, 0.8772], ["Nd", 0.2178, 0.0557, 0.9905], ["O", 0.6017, 0.9582, 0.6709], ["O", 0.7013, 0.7899, 0.4425], ["Nd", 0.467, 0.3968, 0.6765], ["Nd", 0.9038, 0.3598, 0.6324], ["O", 0.3774, 0.2369, 0.0724], ["O", 0.1477, 0.3903, 0.9841], ["O", 0.3205, 0.3771, 0.5453], ["O", 0.1308, 0.1787, 0.1172], ["O", 0.1951, 0.9479, 0.8269], ["O", 0.7891, 0.4531, 0.4777], ["O", 0.9178, 0.7031, 0.8979], ["Mg", 0.6041, 0.81, 0.7623], ["Mg", 0.9254, 0.9642, 0.0811], ["O", 0.2363, 0.6148, 0.5329], ["O", 0.533, 0.5145, 0.5287], ["Nd", 0.3978, 0.2141, 0.4171], ["O", 0.6218, 0.5301, 0.0235], ["Mg", 0.8446, 0.1018, 0.5115], ["O", 0.0999, 0.3909, 0.7068], ["Mg", 0.184, 0.2535, 0.7552], ["Mg", 0.2159, 0.0392, 0.5081], ["Nd", 0.2323, 0.3416, 0.1798], ["Mg", 0.6338, 0.1149, 0.6088], ["O", 0.0219, 0.4055, 0.4739], ["O", 0.8729, 0.2196, 0.4002], ["O", 0.9103, 0.0033, 0.2559], ["O", 0.3907, 0.0457, 0.5292], ["Mg", 0.1601, 0.3157, 0.5184], ["Nd", 0.7758, 0.165, 0.9074], ["O", 0.8833, 0.993, 0.9041], ["Nd", 0.06, 0.5927, 0.4243], ["Mg", 0.8961, 0.3773, 0.3501], ["O", 0.918, 0.9572, 0.5395]]}, "run_times": ["r²SCAN and HSE06 on the channel's crystal in our DFT code (8 atoms): 46 s on 16 vCPUs (Intel Xeon).", "melt, quench and vibrations of the glass with PET-MAD, 6 runs (108 atoms): 1,228 to 2,062 s each on 4 vCPUs (AMD EPYC, Intel Xeon).", "r²SCAN relaxation of the glass in our DFT code, 6 runs (108 atoms): 171 to 742 s each on 16 vCPUs (AMD EPYC, Intel Xeon).", "levels of the glass in our DFT code, once with HSE06 and twice with dielectric-dependent PBE0, 6 runs (108 atoms): 230 to 869 s each on 16 vCPUs (AMD EPYC, Intel Xeon).", "melt and quench of the insulator on the channel with PET-MAD, 10 runs (235 atoms): 1,196 to 2,361 s each on 16 vCPUs (AMD EPYC).", "r²SCAN relaxation of the stack in our DFT code, 10 runs (235 atoms): 392 to 679 s each on 16 vCPUs (AMD EPYC, Intel Xeon)."]}